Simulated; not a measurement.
{"material": "amorphous Zr₀.₇Y₀.₃O₁.₈₅ on Ge", "family": "amorphous insulators on silicon, germanium and other cubic channels", "design": {"channel": "Ge", "host": "Zr", "guest": "Y", "share": 0.3, "nitrogen": 0}, "what": "one periodic stack of amorphous Zr₀.₇Y₀.₃O₁.₈₅ and Ge(001), with two interfaces", "formula": "Y12Zr28Ge88O90", "method": "A stack is periodic, with two abrupt interfaces on Ge(001), and has no native oxide, interlayer, hydrogen or fixed charge. The insulator has just enough extra anions to take the electrons of the faces' cut bonds. The insulator was melted and quenched between the faces by the learned potential PET-MAD, with every mass set to 25 u, under restraints that keep the channel whole, its back bonds free of anions, the anions apart and the film unpolarised. Then r²SCAN relaxed it for up to about eight steps at one k-point, with the channel's inner planes held, and lined up the two sides by the potentials at their atoms. The insulator's edges are medians over 6 cells of the glass alone, which PET-MAD quenched and r²SCAN relaxed. They are from PBE0 with 1/ε∞ of exact exchange, in one snapshot of PET-MAD's zero-point and 300 K vibrations. The channel's edges are HSE06's at r²SCAN's lattice, with the valence edge raised as spin–orbit coupling raises r²SCAN's. The code is our DFT code, but for the channel's lattice and spin–orbit shift and the glass's ε∞, which are VASP's.", "check_against_measurements": {"summary": "This method failed its check, against internal photoemission from one group on 12 channels and photoemission from seven groups on silicon. Between channels, a change in the insulator's conduction edge over the channel's valence edge was 0.68 eV off (root mean square), where 0.5 was allowed and predicting no change gives 0.70. A change of insulator was 0.69 eV off for electrons, against 0.64, and 0.87 for holes, against 0.92. Without silica, both were about twice as far off as predicting no change. Against internal photoemission, the conduction edges of insulators other than silica lay 0.5 eV too low on silicon, on average, and 0.5 eV too high on germanium. Barriers for holes were 0.7 eV too high on average, and Al₂O₃'s and HfO₂'s on silicon 0.9 to 2.3 eV too high. Nine of the alloy channels weren't compared, SiGe among them. The channel's gap, which the barrier for electrons subtracts, is unchecked, as are the density, the permittivity and the bonds.", "properties": {}}, "caveats": ["The potential feels no long-range field, and it sets where the ions near the interface end up, and so the interface's dipole. Melting eight pairs again in r²SCAN moved their mean barriers by up to 0.7 eV, and the standard errors leave that out.", "A stack has a gap if r²SCAN gives it over 0.3 eV at its one k-point. The others are averaged in, and the mean is unsound if they are the majority.", "By our own rule, a cell is partly crystallised if its cations' strongest Bragg peak is over half a perfect crystal's. Glassy ones have 0.15 to 0.4 of it, and some lie between.", "The hybrid's gaps of these glasses can miss those of real films by about 2 eV either way. Silica's is 9.9 eV against a measured 8.9 (Afanas'ev and Stesmans, 2000)."], "this_stack": {"electron_barrier_ev": 2.542, "hole_barrier_ev": 2.617, "r2scan_gap_at_one_k_point_ev": 0.526}, "mean_of_all_stacks": {"electron_barrier_ev": 2.369, "hole_barrier_ev": 2.79, "percent_with_a_gap": 100.0}, "partly_crystallised": false, "strongest_bragg_peak_of_the_cations": 0.295, "mean_atom_of_the_channel_faces": {"bonds_to_insulator_anions": 2.062, "bonds_to_insulator_cations": 0.0, "bonds_along_the_face": 0.0, "share_with_under_four_bonds": 0.062}, "largest_force_left_ev_angstrom": 0.201, "quench_ps": 13.8, "structure_from_learned_potential": {"lattice_angstrom": [[11.361, 0.0, 0.0], [0.0, 11.361, 0.0], [0.0, 0.0, 31.197]], "sites_fractional": [["Ge", 0.0226, 0.0384, 0.4572], ["Ge", 0.2411, 0.2337, 0.4458], ["Ge", 0.0292, 0.5082, 0.4537], ["Ge", 0.2298, 0.7356, 0.471], ["Ge", 0.5124, 0.0386, 0.4574], ["Ge", 0.7328, 0.2419, 0.4634], ["Ge", 0.5221, 0.5054, 0.4596], ["Ge", 0.7396, 0.7115, 0.4641], ["Ge", 0.1339, 0.38, 0.4036], ["Ge", 0.3775, 0.1181, 0.4034], ["Ge", 0.1279, 0.8731, 0.4163], ["Ge", 0.3699, 0.6261, 0.4176], ["Ge", 0.6307, 0.3769, 0.411], ["Ge", 0.8764, 0.1387, 0.4128], ["Ge", 0.626, 0.8685, 0.4198], ["Ge", 0.8764, 0.618, 0.4119], ["Ge", 1.0, 0.2539, 0.3639], ["Ge", 0.244, 0.9925, 0.3642], ["Ge", 0.9985, 0.7527, 0.3675], ["Ge", 0.2607, 0.5072, 0.3637], ["Ge", 0.5039, 0.2543, 0.364], ["Ge", 0.7501, 0.9993, 0.3694], ["Ge", 0.4992, 0.7493, 0.3697], ["Ge", 0.7529, 0.4991, 0.3646], ["Ge", 0.125, 0.125, 0.3186], ["Ge", 0.375, 0.375, 0.3186], ["Ge", 0.125, 0.625, 0.3186], ["Ge", 0.375, 0.875, 0.3186], ["Ge", 0.625, 0.125, 0.3186], ["Ge", 0.875, 0.375, 0.3186], ["Ge", 0.625, 0.625, 0.3186], ["Ge", 0.875, 0.875, 0.3186], ["Ge", 0.0, 0.0, 0.2731], ["Ge", 0.25, 0.25, 0.2731], ["Ge", 0.0, 0.5, 0.2731], ["Ge", 0.25, 0.75, 0.2731], ["Ge", 0.5, 0.0, 0.2731], ["Ge", 0.75, 0.25, 0.2731], ["Ge", 0.5, 0.5, 0.2731], ["Ge", 0.75, 0.75, 0.2731], ["Ge", 0.125, 0.375, 0.2276], ["Ge", 0.375, 0.125, 0.2276], ["Ge", 0.125, 0.875, 0.2276], ["Ge", 0.375, 0.625, 0.2276], ["Ge", 0.625, 0.375, 0.2276], ["Ge", 0.875, 0.125, 0.2276], ["Ge", 0.625, 0.875, 0.2276], ["Ge", 0.875, 0.625, 0.2276], ["Ge", 0.0, 0.25, 0.1821], ["Ge", 0.25, 0.0, 0.1821], ["Ge", 0.0, 0.75, 0.1821], ["Ge", 0.25, 0.5, 0.1821], ["Ge", 0.5, 0.25, 0.1821], ["Ge", 0.75, 0.0, 0.1821], ["Ge", 0.5, 0.75, 0.1821], ["Ge", 0.75, 0.5, 0.1821], ["Ge", 0.125, 0.125, 0.1366], ["Ge", 0.375, 0.375, 0.1366], ["Ge", 0.125, 0.625, 0.1366], ["Ge", 0.375, 0.875, 0.1366], ["Ge", 0.625, 0.125, 0.1366], ["Ge", 0.875, 0.375, 0.1366], ["Ge", 0.625, 0.625, 0.1366], ["Ge", 0.875, 0.875, 0.1366], ["Ge", 0.0087, 0.9944, 0.0911], ["Ge", 0.245, 0.2543, 0.088], ["Ge", 0.0085, 0.4972, 0.0923], ["Ge", 0.2545, 0.7444, 0.0883], ["Ge", 0.4954, 0.0104, 0.0902], ["Ge", 0.7468, 0.2519, 0.0898], ["Ge", 0.4993, 0.5032, 0.0889], ["Ge", 0.7487, 0.7551, 0.0888], ["Ge", 0.1426, 0.3991, 0.0413], ["Ge", 0.3716, 0.1321, 0.0408], ["Ge", 0.1329, 0.8726, 0.0425], ["Ge", 0.3811, 0.6232, 0.0389], ["Ge", 0.6223, 0.3815, 0.0419], ["Ge", 0.8893, 0.1302, 0.0504], ["Ge", 0.6293, 0.8997, 0.045], ["Ge", 0.8892, 0.6267, 0.0488], ["Ge", 0.9861, 0.2807, 0.0072], ["Ge", 0.2789, 0.9745, 0.9963], ["Ge", 0.022, 0.7296, 0.9973], ["Ge", 0.2717, 0.5127, 0.9779], ["Ge", 0.4802, 0.2768, 0.9925], ["Ge", 0.7832, 0.0078, 0.0003], ["Ge", 0.5003, 0.7801, 0.9996], ["Ge", 0.7807, 0.4926, 0.0025], ["O", 0.8488, 0.4834, 0.8199], ["Zr", 0.3251, 0.1579, 0.7215], ["Zr", 0.4466, 0.2631, 0.5351], ["O", 0.2664, 0.3233, 0.6957], ["Zr", 0.1398, 0.8637, 0.6103], ["Y", 0.8189, 0.299, 0.7934], ["O", 0.7207, 0.2594, 0.5197], ["O", 0.9992, 0.2452, 0.5759], ["O", 0.4208, 0.463, 0.7745], ["Y", 0.0612, 0.4945, 0.8101], ["Zr", 0.4726, 0.4732, 0.9021], ["O", 0.6914, 0.9764, 0.6825], ["O", 0.9734, 0.7238, 0.9418], ["O", 0.1324, 0.1514, 0.7305], ["O", 0.1356, 0.021, 0.5808], ["O", 0.9724, 0.2749, 0.6681], ["O", 0.752, 0.9862, 0.8232], ["O", 0.6254, 0.6109, 0.48], ["O", 0.7796, 0.5728, 0.9538], ["Zr", 0.0539, 0.3261, 0.9053], ["Y", 0.5448, 0.0525, 0.6428], ["O", 0.5386, 0.8571, 0.8545], ["Zr", 0.4013, 0.3364, 0.6324], ["Zr", 0.184, 0.5931, 0.6185], ["O", 0.1099, 0.4657, 0.5805], ["O", 0.1273, 0.1508, 0.4742], ["O", 0.8124, 0.1086, 0.6], ["O", 0.7448, 0.4326, 0.7239], ["O", 0.4995, 0.4025, 0.6879], ["O", 0.7015, 0.1645, 0.8775], ["Zr", 0.7643, 0.7599, 0.9372], ["O", 0.1922, 0.9425, 0.6673], ["O", 0.3223, 0.4985, 0.6426], ["O", 0.4731, 0.8921, 0.6757], ["Zr", 0.6239, 0.2996, 0.7187], ["O", 0.3125, 0.2903, 0.5769], ["Zr", 0.3861, 0.7711, 0.8914], ["O", 0.4692, 0.6157, 0.8652], ["O", 0.0226, 0.9053, 0.8703], ["O", 0.2967, 0.2374, 0.7819], ["Zr", 0.6949, 0.2468, 0.5848], ["O", 0.1338, 0.7158, 0.5707], ["O", 0.8888, 0.5672, 0.6075], ["O", 0.6588, 0.6813, 0.6971], ["Y", 0.562, 0.0305, 0.8857], ["O", 0.7877, 0.3689, 0.6197], ["O", 0.3689, 0.9575, 0.8867], ["Y", 0.1379, 0.319, 0.5362], ["O", 0.0481, 0.2311, 0.9599], ["O", 0.4497, 0.1077, 0.502], ["O", 0.0816, 0.7121, 0.6524], ["O", 0.3965, 0.1663, 0.6594], ["O", 0.8208, 0.7363, 0.51], ["O", 0.4277, 0.3527, 0.8633], ["O", 0.3039, 0.9852, 0.7427], ["Zr", 0.037, 0.7924, 0.8184], ["Zr", 0.4594, 0.2747, 0.8058], ["O", 0.4066, 0.3983, 0.9642], ["Zr", 0.7245, 0.2567, 0.9284], ["O", 0.8339, 0.8665, 0.9849], ["O", 0.2926, 0.7543, 0.6327], ["O", 0.15, 0.6397, 0.9822], ["O", 0.6432, 0.6701, 0.7976], ["Y", 0.8781, 0.0484, 0.8756], ["Zr", 0.8436, 0.0113, 0.7671], ["O", 0.7574, 0.8499, 0.7592], ["O", 0.5839, 0.752, 0.9518], ["O", 0.875, 0.7552, 0.8253], ["Y", 0.4567, 0.6586, 0.7933], ["O", 0.5001, 0.4066, 0.5021], ["O", 0.1079, 0.6323, 0.4758], ["O", 0.0072, 0.4146, 0.4966], ["O", 0.0734, 0.1382, 0.8819], ["Zr", 0.349, 0.4838, 0.7179], ["O", 0.1226, 0.6505, 0.8476], ["Zr", 0.7055, 0.8118, 0.8325], ["O", 0.8912, 0.6141, 0.7006], ["Y", 0.8004, 0.6194, 0.7634], ["Y", 0.1184, 0.1795, 0.8104], ["O", 0.535, 0.3535, 0.5904], ["Zr", 0.0897, 0.3341, 0.7111], ["Zr", 0.9684, 0.0555, 0.5686], ["O", 0.0768, 0.4809, 0.6644], ["O", 0.9173, 0.1389, 0.8116], ["Zr", 0.3216, 0.8167, 0.6917], ["O", 0.3687, 0.6596, 0.7217], ["O", 0.3373, 0.5987, 0.9306], ["O", 0.3321, 0.7819, 0.8281], ["O", 0.9988, 0.65, 0.7726], ["O", 0.7447, 0.8986, 0.8979], ["O", 0.1661, 0.5003, 0.7407], ["O", 0.2203, 0.0138, 0.8258], ["Zr", 0.1052, 0.9682, 0.724], ["O", 0.4789, 0.0983, 0.8272], ["O", 0.011, 0.9401, 0.7804], ["Zr", 0.6196, 0.8414, 0.7155], ["O", 0.9528, 0.0173, 0.5072], ["O", 0.17, 0.4535, 0.9355], ["O", 0.6524, 0.2108, 0.6614], ["O", 0.6489, 0.113, 0.4509], ["O", 0.6514, 0.421, 0.906], ["O", 0.7878, 0.0973, 0.9532], ["Zr", 0.061, 0.6362, 0.7107], ["Zr", 0.8098, 0.507, 0.8843], ["O", 0.9611, 0.8796, 0.5931], ["O", 0.3918, 0.8754, 0.9741], ["O", 0.8722, 0.3166, 0.8934], ["O", 0.5558, 0.1354, 0.5796], ["O", 0.6264, 0.3169, 0.7885], ["O", 0.2944, 0.301, 0.4926], ["O", 0.2074, 0.0301, 0.952], ["O", 0.8513, 0.3558, 0.9839], ["O", 0.0043, 0.3393, 0.7676], ["O", 0.7408, 0.6689, 0.8806], ["O", 0.2133, 0.7952, 0.9067], ["Y", 0.7531, 0.5427, 0.6621], ["O", 0.94, 0.0001, 0.7056], ["Zr", 0.1192, 0.6325, 0.9135], ["Zr", 0.1806, 0.9814, 0.8907], ["Zr", 0.9664, 0.3955, 0.6158], ["O", 0.4892, 0.1928, 0.7414], ["O", 0.1272, 0.346, 0.8472], ["O", 0.1555, 0.791, 0.7312], ["Zr", 0.3845, 0.9479, 0.8082], ["Y", 0.8301, 0.1257, 0.6709], ["O", 0.9863, 0.5111, 0.8939], ["Y", 0.9394, 0.7031, 0.5626], ["O", 0.5547, 0.2054, 0.9489], ["O", 0.4915, 0.8488, 0.7645], ["O", 0.7771, 0.1694, 0.7399]]}, "structure_after_r2scan": {"lattice_angstrom": [[11.361, 0.0, 0.0], [0.0, 11.361, 0.0], [0.0, 0.0, 31.197]], "sites_fractional": [["Ge", 0.0253, 0.0315, 0.4589], ["Ge", 0.2372, 0.2338, 0.4468], ["Ge", 0.0248, 0.504, 0.4553], ["Ge", 0.2293, 0.7272, 0.4765], ["Ge", 0.5049, 0.0383, 0.4564], ["Ge", 0.729, 0.2371, 0.4645], ["Ge", 0.5189, 0.501, 0.4601], ["Ge", 0.7341, 0.7096, 0.4637], ["Ge", 0.1294, 0.3784, 0.4045], ["Ge", 0.3719, 0.1199, 0.4028], ["Ge", 0.1334, 0.8661, 0.4165], ["Ge", 0.366, 0.6273, 0.4167], ["Ge", 0.6302, 0.3754, 0.4101], ["Ge", 0.8769, 0.132, 0.4135], ["Ge", 0.6226, 0.8672, 0.4196], ["Ge", 0.8756, 0.6174, 0.4125], ["Ge", 0.9978, 0.2513, 0.3645], ["Ge", 0.2414, 0.9908, 0.3641], ["Ge", 0.9993, 0.7521, 0.3679], ["Ge", 0.2583, 0.5051, 0.3643], ["Ge", 0.5024, 0.2528, 0.3642], ["Ge", 0.7479, 0.9975, 0.3697], ["Ge", 0.4981, 0.7471, 0.3691], ["Ge", 0.7529, 0.4995, 0.3646], ["Ge", 0.125, 0.125, 0.3186], ["Ge", 0.375, 0.375, 0.3186], ["Ge", 0.125, 0.625, 0.3186], ["Ge", 0.375, 0.875, 0.3186], ["Ge", 0.625, 0.125, 0.3186], ["Ge", 0.875, 0.375, 0.3186], ["Ge", 0.625, 0.625, 0.3186], ["Ge", 0.875, 0.875, 0.3186], ["Ge", 0.0, 0.0, 0.2731], ["Ge", 0.25, 0.25, 0.2731], ["Ge", 0.0, 0.5, 0.2731], ["Ge", 0.25, 0.75, 0.2731], ["Ge", 0.5, 0.0, 0.2731], ["Ge", 0.75, 0.25, 0.2731], ["Ge", 0.5, 0.5, 0.2731], ["Ge", 0.75, 0.75, 0.2731], ["Ge", 0.125, 0.375, 0.2276], ["Ge", 0.375, 0.125, 0.2276], ["Ge", 0.125, 0.875, 0.2276], ["Ge", 0.375, 0.625, 0.2276], ["Ge", 0.625, 0.375, 0.2276], ["Ge", 0.875, 0.125, 0.2276], ["Ge", 0.625, 0.875, 0.2276], ["Ge", 0.875, 0.625, 0.2276], ["Ge", 0.0, 0.25, 0.1821], ["Ge", 0.25, 0.0, 0.1821], ["Ge", 0.0, 0.75, 0.1821], ["Ge", 0.25, 0.5, 0.1821], ["Ge", 0.5, 0.25, 0.1821], ["Ge", 0.75, 0.0, 0.1821], ["Ge", 0.5, 0.75, 0.1821], ["Ge", 0.75, 0.5, 0.1821], ["Ge", 0.125, 0.125, 0.1366], ["Ge", 0.375, 0.375, 0.1366], ["Ge", 0.125, 0.625, 0.1366], ["Ge", 0.375, 0.875, 0.1366], ["Ge", 0.625, 0.125, 0.1366], ["Ge", 0.875, 0.375, 0.1366], ["Ge", 0.625, 0.625, 0.1366], ["Ge", 0.875, 0.875, 0.1366], ["Ge", 0.0047, 0.9943, 0.0909], ["Ge", 0.2447, 0.253, 0.0896], ["Ge", 0.0068, 0.4984, 0.0919], ["Ge", 0.2516, 0.7425, 0.0881], ["Ge", 0.4963, 0.0081, 0.0902], ["Ge", 0.7458, 0.2488, 0.0901], ["Ge", 0.4973, 0.5037, 0.0897], ["Ge", 0.7479, 0.7556, 0.0894], ["Ge", 0.1359, 0.3895, 0.0418], ["Ge", 0.3662, 0.1275, 0.0425], ["Ge", 0.124, 0.8672, 0.0424], ["Ge", 0.3734, 0.616, 0.0384], ["Ge", 0.6184, 0.3777, 0.044], ["Ge", 0.879, 0.1213, 0.048], ["Ge", 0.6248, 0.8917, 0.0439], ["Ge", 0.8804, 0.6236, 0.0482], ["Ge", 0.9801, 0.2726, 0.0087], ["Ge", 0.272, 0.9693, 0.9988], ["Ge", 0.015, 0.7189, 0.9972], ["Ge", 0.2575, 0.501, 0.9788], ["Ge", 0.4749, 0.2724, 0.9974], ["Ge", 0.7732, 0.9959, 0.9964], ["Ge", 0.4919, 0.7706, 0.0011], ["Ge", 0.7749, 0.4827, 0.0035], ["O", 0.8136, 0.4466, 0.8228], ["Zr", 0.2971, 0.1387, 0.7202], ["Zr", 0.4377, 0.2582, 0.5353], ["O", 0.2314, 0.3007, 0.6968], ["Zr", 0.1266, 0.843, 0.6152], ["Y", 0.7751, 0.2523, 0.8087], ["O", 0.7147, 0.2479, 0.5207], ["O", 0.9928, 0.2284, 0.5771], ["O", 0.3932, 0.4438, 0.7762], ["Y", 0.0297, 0.4658, 0.814], ["Zr", 0.4556, 0.4523, 0.9025], ["O", 0.6669, 0.9499, 0.6729], ["O", 0.9609, 0.7042, 0.9422], ["O", 0.1038, 0.1298, 0.7296], ["O", 0.1271, 0.0026, 0.5871], ["O", 0.9442, 0.2525, 0.6698], ["O", 0.7059, 0.9787, 0.8263], ["O", 0.6207, 0.6085, 0.4789], ["O", 0.7617, 0.5585, 0.9533], ["Zr", 0.0388, 0.3063, 0.9073], ["Y", 0.5189, 0.0347, 0.6384], ["O", 0.5176, 0.8346, 0.84], ["Zr", 0.3832, 0.3204, 0.633], ["Zr", 0.1618, 0.5758, 0.6255], ["O", 0.0973, 0.4452, 0.5859], ["O", 0.1258, 0.1472, 0.4748], ["O", 0.8036, 0.0953, 0.6018], ["O", 0.7087, 0.4132, 0.7159], ["O", 0.4669, 0.3738, 0.6918], ["O", 0.6701, 0.1717, 0.8712], ["Zr", 0.7476, 0.7424, 0.9368], ["O", 0.1734, 0.9165, 0.6731], ["O", 0.3005, 0.4773, 0.6462], ["O", 0.4459, 0.878, 0.6722], ["Zr", 0.5993, 0.2734, 0.7189], ["O", 0.3004, 0.2762, 0.5763], ["Zr", 0.3725, 0.7481, 0.8902], ["O", 0.4575, 0.5948, 0.8644], ["O", 0.0273, 0.8723, 0.8715], ["O", 0.2673, 0.2195, 0.7805], ["Zr", 0.6855, 0.228, 0.5858], ["O", 0.1115, 0.694, 0.5767], ["O", 0.879, 0.5531, 0.6088], ["O", 0.6291, 0.6658, 0.6883], ["Y", 0.5601, 0.0069, 0.8742], ["O", 0.7718, 0.3571, 0.6174], ["O", 0.3703, 0.9283, 0.8885], ["Y", 0.1279, 0.312, 0.5374], ["O", 0.042, 0.2159, 0.9622], ["O", 0.4383, 0.1044, 0.5007], ["O", 0.0647, 0.6965, 0.6618], ["O", 0.3734, 0.1499, 0.6586], ["O", 0.8124, 0.7324, 0.5104], ["O", 0.4092, 0.3306, 0.8639], ["O", 0.2775, 0.9643, 0.7441], ["Zr", 0.0329, 0.7746, 0.8123], ["Zr", 0.4291, 0.2552, 0.8047], ["O", 0.3964, 0.384, 0.9661], ["Zr", 0.708, 0.237, 0.9255], ["O", 0.8267, 0.8565, 0.979], ["O", 0.2714, 0.7339, 0.6369], ["O", 0.1419, 0.6306, 0.9821], ["O", 0.6268, 0.6455, 0.7939], ["Y", 0.8787, 0.998, 0.8788], ["Zr", 0.824, 0.9822, 0.775], ["O", 0.7047, 0.8499, 0.7597], ["O", 0.5683, 0.7366, 0.9517], ["O", 0.8637, 0.8188, 0.8167], ["Y", 0.4343, 0.6364, 0.7925], ["O", 0.4988, 0.4022, 0.5025], ["O", 0.1099, 0.6229, 0.4769], ["O", 0.9986, 0.4126, 0.4985], ["O", 0.0554, 0.1063, 0.885], ["Zr", 0.3137, 0.4568, 0.7201], ["O", 0.1017, 0.6328, 0.8467], ["Zr", 0.6888, 0.7885, 0.8288], ["O", 0.8616, 0.5898, 0.7035], ["Y", 0.7631, 0.5506, 0.7624], ["Y", 0.0915, 0.1471, 0.8124], ["O", 0.5201, 0.3404, 0.5924], ["Zr", 0.0547, 0.309, 0.7155], ["Zr", 0.9633, 0.0414, 0.5714], ["O", 0.0506, 0.4613, 0.6691], ["O", 0.8906, 0.1069, 0.8209], ["Zr", 0.3079, 0.8019, 0.6982], ["O", 0.3184, 0.632, 0.723], ["O", 0.3275, 0.5789, 0.9309], ["O", 0.3075, 0.7606, 0.8274], ["O", 0.9519, 0.6221, 0.7797], ["O", 0.7168, 0.8735, 0.8957], ["O", 0.1292, 0.474, 0.7463], ["O", 0.2176, 0.0001, 0.8301], ["Zr", 0.0749, 0.9496, 0.7263], ["O", 0.4535, 0.0782, 0.8226], ["O", 0.0181, 0.9551, 0.7867], ["Zr", 0.5961, 0.8221, 0.7096], ["O", 0.9584, 0.0072, 0.5092], ["O", 0.1521, 0.4415, 0.9365], ["O", 0.6343, 0.1882, 0.6609], ["O", 0.635, 0.121, 0.4482], ["O", 0.6346, 0.4059, 0.9067], ["O", 0.7794, 0.0758, 0.9463], ["Zr", 0.0283, 0.6135, 0.7172], ["Zr", 0.7941, 0.4875, 0.8866], ["O", 0.9477, 0.866, 0.5966], ["O", 0.3823, 0.8676, 0.9795], ["O", 0.8577, 0.3004, 0.895], ["O", 0.5411, 0.125, 0.5772], ["O", 0.5979, 0.3014, 0.7865], ["O", 0.2873, 0.3034, 0.4935], ["O", 0.2044, 0.0173, 0.9525], ["O", 0.8528, 0.3533, 0.9845], ["O", 0.9685, 0.3081, 0.7723], ["O", 0.7532, 0.6574, 0.8761], ["O", 0.2066, 0.7729, 0.9089], ["Y", 0.7323, 0.5284, 0.6572], ["O", 0.9056, 0.9638, 0.712], ["Zr", 0.1025, 0.6164, 0.9129], ["Zr", 0.177, 0.9589, 0.8925], ["Zr", 0.952, 0.3743, 0.6181], ["O", 0.4607, 0.1687, 0.7409], ["O", 0.1072, 0.3168, 0.849], ["O", 0.1049, 0.7712, 0.7468], ["Zr", 0.3653, 0.9235, 0.8052], ["Y", 0.8037, 0.0931, 0.6746], ["O", 0.9721, 0.4906, 0.8914], ["Y", 0.9216, 0.692, 0.5649], ["O", 0.5569, 0.1986, 0.9575], ["O", 0.4452, 0.8099, 0.7531], ["O", 0.7517, 0.1387, 0.7455]]}, "definitions": "The barrier for holes is the channel's valence edge less the insulator's, and that for electrons is the insulator's conduction edge less the channel's. By our own rule, the glass's valence edge passes over one filled level for every 20 anions, which in oxides usually puts it 0.2 to 0.7 eV under the highest, and with nitrogen can put it further. Its conduction edge passes over up to as many empty levels that are spread over fewer than ten atoms.", "run_times": ["r²SCAN and HSE06 on the channel's crystal in our DFT code (8 atoms): 44 s on 16 vCPUs (Intel Xeon).", "melt, quench and vibrations of the glass with PET-MAD, 6 runs (97 atoms): 1,928 to 1,986 s each on 4 vCPUs (AMD EPYC).", "r²SCAN relaxation of the glass in our DFT code, 6 runs (97 atoms): 87 to 364 s each on 16 vCPUs (AMD EPYC, Intel Xeon).", "levels of the glass in our DFT code, once with HSE06 and twice with dielectric-dependent PBE0, 6 runs (97 atoms): 186 to 723 s each on 16 vCPUs (AMD EPYC, Intel Xeon).", "melt and quench of the insulator on the channel with PET-MAD, 10 runs (218 atoms): 545 to 1,784 s each on 16 vCPUs (AMD EPYC, Intel Xeon).", "r²SCAN relaxation of the stack in our DFT code, 10 runs (218 atoms): 170 to 434 s each on 16 vCPUs (AMD EPYC, Intel Xeon)."]}